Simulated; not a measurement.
{"material": "amorphous Si₅₅B₂₄P₂₁ oxide", "nominal_atomic_percent": {"B": 8.04, "O": 66.5, "P": 7.04, "Si": 18.43}, "how_its_cells_were_made": "The learned potential PET-MAD-S 1.6 cooled 6 melts of about 100 atoms (starting temperature 4200 to 4500 K) at 120 K/ps, with its pressure corrected to DFT's, to 45% of their starting temperature, and then to 300 K in a few ps. VASP, in r²SCAN+rVV10 without spin, then relaxed each glass's atoms and volume at 0 K. Springs kept the hot anions from pairing. So fast a quench leaves more disorder than a real glass has, and the composition may really crystallise or unmix.", "cell": "Number 4 of 6. One cell's values scatter about the glass's.", "atoms_in_the_cell": {"B": 7, "O": 64, "P": 7, "Si": 18}, "structure": {"method": "A learned potential's quench, last relaxed in r²SCAN+rVV10 by our DFT code.", "cubic_cell_side_angstrom": 11.514, "positions_angstrom": {"B": [[7.04, 5.24, 9.39], [7.52, 8.52, 5.51], [4.52, 0.07, 3.71], [2.81, 5.16, 9.43], [4.93, 4.86, 10.52], [6.29, 6.85, 6.94], [11.06, 2.21, 3.34]], "O": [[0.56, 2.34, 0.27], [8.6, 1.68, 1.66], [6.2, 0.38, 6.72], [2.85, 10.35, 9.1], [10.43, 1.64, 9.87], [6.97, 5.3, 4.27], [4.52, 9.89, 7.17], [8.6, 8.6, 4.67], [2.6, 3.74, 1.45], [3.17, 3.07, 7.4], [3.99, 5.64, 9.88], [3.34, 11.37, 11.46], [0.37, 3.1, 2.76], [10.47, 0.21, 0.59], [4.6, 1.42, 3.95], [5.5, 3.43, 5.34], [7.09, 2.29, 3.68], [9.2, 9.91, 10.07], [7.06, 8.59, 10.89], [10.47, 11.34, 5.25], [7.94, 3.86, 6.32], [7.14, 6.55, 9.61], [8.02, 10.75, 0.76], [3.01, 7.99, 8.24], [5.71, 7.52, 7.92], [8.42, 11.26, 8.04], [10.93, 0.61, 7.51], [9.82, 2.44, 3.86], [0.56, 7.79, 7.99], [6.16, 0.15, 9.47], [10.88, 7.92, 5.64], [9.79, 3.02, 7.72], [2.07, 6.63, 6.3], [8.12, 4.56, 8.71], [0.83, 2.67, 8.34], [6.05, 4.45, 9.84], [6.78, 9.62, 5.7], [8.52, 4.2, 2.51], [4.81, 4.53, 0.31], [9.29, 8.53, 0.82], [9.49, 11.04, 2.95], [4.51, 1.95, 0.96], [2.51, 3.83, 9.73], [11.51, 0.9, 3.26], [2.21, 1.23, 1.91], [10.38, 7.83, 2.9], [4.24, 11.17, 2.43], [0.93, 0.06, 10.41], [4.99, 8.88, 9.7], [1.88, 5.87, 8.74], [7.47, 2.18, 8.14], [0.56, 10.09, 6.7], [8.23, 6.76, 2.25], [7.55, 8.97, 8.44], [5.97, 5.52, 6.79], [9.44, 6.02, 4.42], [7.27, 7.32, 6.09], [0.24, 9.93, 3.57], [2.81, 1.46, 9.35], [9.88, 9.26, 7.76], [4.72, 10.71, 4.72], [1.29, 0.84, 5.79], [4.98, 3.74, 2.78], [10.36, 6.23, 0.89]], "P": [[9.64, 7.25, 1.63], [8.29, 3.38, 7.75], [10.87, 11.07, 3.7], [1.94, 7.04, 7.68], [8.74, 9.87, 8.59], [2.41, 2.75, 8.58], [0.19, 0.03, 6.27]], "Si": [[4.21, 3.5, 1.38], [6.88, 0.57, 8.19], [3.6, 0.65, 1.32], [8.29, 9.41, 11.4], [9.86, 7.6, 4.43], [6.56, 4.57, 5.66], [5.52, 2.7, 3.91], [2.52, 0.03, 10.09], [11.37, 1.06, 11.08], [1.44, 2.62, 1.61], [8.48, 2.65, 2.94], [5.52, 10.54, 6.11], [11.23, 8.72, 6.98], [6.41, 8.08, 9.39], [3.94, 9.29, 8.55], [10.9, 1.99, 8.38], [9.12, 0.17, 1.46], [8.29, 5.54, 3.37]]}}, "density": {"method": "The volume that VASP's r²SCAN+rVV10 gave after the learned potential's quench.", "known_error": "It was 4% from the measured density (root mean square) in 45 oxide glasses and dense films.", "caution": "Some of these results are doubtful; see the notes after them.", "g_per_cm3": 1.98, "notes_on_the_results": {"caution": ["In this cell, 12% of the volume lies over 2.2 Å from any atom, where another cell of this glass has 2%. Such holes can put the density, the conductivity and the dielectric constants far under a dense film's."]}}, "thermal_conductivity": {"method": "Calculated by the harmonic theory of Allen and Feldman, in r²SCAN+rVV10 without spin, by our plane-wave PAW DFT code. That relaxed the cell's atoms again at its volume, to 0.003 eV/Å, and found its force constants by perturbation theory, at 500 eV and Γ. They were interpolated to 4×4×4 wavevectors, with the long-ranged forces of the Born charges. A mode's diffusivity sums its couplings to the others by the heat flux, and we gave that sum's delta function a Gaussian's standard deviation of 1.7 meV, which is four spacings of the lower half of the modes. The modes have Bose–Einstein statistics, and the structure is frozen at every temperature. Anharmonicity, the long free paths of sound waves, any electrons' heat and a film's interfaces are left out.", "known_error": "It usually reads low, and it failed its check on films. For about 55 bulk oxide glasses at room temperature, it gave a median 0.8 of the measured value, and 0.65 to 1.1 for eight in ten. About a quarter of those were measured as diffusivities, which we multiplied by our own heat capacities. For 19 oxide and nitride films the median was 0.8 too, but that range was 0.5 to 1.6, and it predicted the changes between one laboratory's films no better than assuming none. In–Zn and In–Ga–Zn oxides read 0.45 to 0.75, and no oxide of Hf or Zr could be checked. Other temperatures are nearly unchecked, and the cold values can be much lower still, as Si₃N₄'s was at 100 K.", "cautions": ["Some of these results are doubtful; see the notes after them."], "at_300_k_w_per_m_k": 0.667, "along_x_y_and_z_at_300_k_w_per_m_k": [0.551, 0.739, 0.713], "by_temperature_w_per_m_k": {"100 K": 0.342, "150 K": 0.462, "200 K": 0.55, "250 K": 0.616, "300 K": 0.667, "400 K": 0.74, "500 K": 0.787, "600 K": 0.819}, "notes_on_the_results": {"cautions": ["In this cell, some interpolated modes away from Γ are imaginary, and are left out."]}}, "dielectric_response": {"method": "Perturbation theory in r²SCAN+rVV10 by our DFT code, on a shifted 2×2×2 mesh, with the ions' part from the harmonic modes at Γ. One soft mode can dominate that part in a cell.", "known_error": "These weren't themselves checked against measurements. In 356 oxide cells both constants were a median 2% above those of a method in VASP, whose static constant erred by about 25% against measured oxides. That one was 1.6 to 1.8 times too high for five of nine films with much La or Zr, and only 0.4 to 0.6 of the four highest measured constants, those of Nb₂O₅, SrTa₂O₆, LaLuO₃ and a bismuth borate.", "electronic_dielectric_constant": 2.03, "static_dielectric_constant": 3.71, "mean_born_charges_e": {"B": 2.21, "O": -1.51, "P": 3.36, "Si": 3.21}}, "run_times": ["r²SCAN+rVV10 relaxation, perturbation theory with a field and Allen–Feldman sums in our DFT code (96 atoms): 601 s on 16 vCPUs (AMD EPYC)."]}